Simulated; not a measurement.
{"formula": "KCuBr2", "space_group": "Cmcm", "property": "refractive index and optical absorption", "method": {"name": "r²SCAN+rVV10 by independent particles, moved to HSE06's gap, without excitons, local fields, phonons or spin–orbit coupling", "program": "dft", "known_error": "In our tests on 54 crystals with direct gaps over 1.2 eV, it missed the refractive index measured below the gap by 3% on average, while Abbe numbers were about a quarter too high, and absorption near the edge was often only half the measured."}, "notes": ["The onsets share the error of HSE06's gap. In our tests on 80 compounds of Cu or Ag, HSE06 missed the measured gap by 0.35 eV on average, and was usually too narrow.", "The remaining notes are on the crystal's structure and ground state.", "r²SCAN binds monovalent Cu in halides too weakly against divalent Cu and the metal, by 0.3 to 0.5 eV for each Cu atom in our tests against measurement. So it makes the real CuCl, CuBr and CuI unstable, and halides with less Cu too stable.", "r²SCAN+rVV10 puts Cu's and Ag's filled d levels too high, so such a compound's gap is typically 1 to 2 eV too narrow, and can close."], "values": {"refractive_index_at_long_wavelengths": 1.86, "electronic_permittivity": 3.45, "refractive_index_at_589_nm": 1.91, "refractive_index_at_589_nm_by_polarisation": {"along a": 1.93, "along b": 1.9, "along c": 1.9}, "birefringence_at_long_wavelengths": 0.026, "birefringence_at_589_nm": 0.03, "abbe_number": 20, "onset_of_direct_absorption_at_1_per_μm_eV": 3.22, "onset_above_band_gap_eV": 0.1, "onset_of_direct_absorption_at_10_per_μm_eV": 4.45, "direct_absorption_at_589_nm_per_μm": 0, "efficiency_of_an_ideal_solar_cell_0.5_μm_thick_by_direct_absorption_percent": 2.6}, "structure": {"cell": {"a": 4.176, "b": 14.241, "c": 7.374}, "sites": [["K", "4c", 0, 0.3795, 0.25], ["Cu", "4c", 0, 0.1177, 0.25], ["Br", "4a", 0, 0, 0], ["Br", "4c", 0, 0.7033, 0.25]], "relaxed_in": "r²SCAN+rVV10", "starting_structure": "a calculated one, made by putting other elements into a structure from the Materials Project or the Crystallography Open Database and relaxing it with the learned potential PET-OMat"}, "ground_state": {"method": "r²SCAN+rVV10", "program": "dft", "energy_above_hull_meV_per_atom": 30, "magnetic_order": "none"}, "notes_on_the_results": {"notes": ["Every transition is moved up by 1.25 eV, which makes the least direct gap 3.15 eV, as in HSE06. The band gap in HSE06 is 3.12 eV, and without phonons nothing is absorbed between the two.", "The transition across r²SCAN+rVV10's least direct gap, at Γ, is weak: its Kane energy 2|p|²/m is 0.56 eV, as a mean over polarisations (0.00 along a, 0.00 along b and 1.7 along c). The first transition at that point whose mean Kane energy is 1 eV or more lies 2.37 eV higher.", "Some polarisation reaches 1 per μm at 3.17 eV, and at 3.35 eV all of them do, a spread of 0.18 eV. By axis, it is first reached at 3.22 eV along a, 3.35 eV along b and 3.17 eV along c.", "Up to 10 eV, the mean ε₂, smoothed by 0.1 eV, has peaks of 1.6 at 5.1 eV, 2.5 at 6.1 eV, 4.8 at 9.0 eV and 4.8 at 9.7 eV.", "Sunlight (AM1.5G) offers 1.3 mA/cm² above the band gap of 3.12 eV, of which a film 500 nm thick on a mirror, with no reflection at its front, absorbs 1.0. With only the radiative loss of a perfect absorber with that gap, a film's efficiency would be 2.6%."]}, "run_times": {"this_property": ["HSE06 single point (8 atoms, 48 k-points): 7 s on 16 vCPUs (AMD EPYC).", "r²SCAN+rVV10 single point with independent-particle optics (8 atoms, 80 k-points, 82 bands, k·p interpolation between the k-points): 34 s on 4 vCPUs (AMD EPYC).", "r²SCAN+rVV10 single point with independent-particle optics (8 atoms, 80 k-points, 1 k-point for the optics, 16 empty bands): 15 s on 4 vCPUs (AMD EPYC).", "Together these used 5.1 vCPU-minutes."]}}